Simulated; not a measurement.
{"formula": "Na2UO4", "space_group": "Pccn", "property": "refractive index and optical absorption", "method": {"name": "r²SCAN by independent particles, moved to HSE06's gap, without excitons, local fields, phonons or spin–orbit coupling", "program": "dft", "known_error": "In our tests on 54 crystals with direct gaps over 1.2 eV, it missed the refractive index measured below the gap by 3% on average, while Abbe numbers were about a quarter too high, and absorption near the edge was often only half the measured."}, "notes": ["The onsets share the error of HSE06's gap. In our three tests on gaps that end in an empty f level, HSE06 without spin–orbit coupling lay 0 to 1.1 eV above the measured optical gap.", "Coordinates of k are in the reciprocal axes of the conventional cell.", "The remaining notes are on the crystal's structure and ground state.", "A real form can lie above another if it is made at high pressure or temperature. DFT can also misrank two forms, as r²SCAN puts rutile above anatase, and hcp Co above bcc.", "Where empty 5f levels set the gap, that in r²SCAN can be far narrower than a hybrid functional's, and we haven't tested it against measurement.", "With spin–orbit coupling a gap in r²SCAN is usually too narrow, so it needn't be nearer the real one than the gap without."], "caution": "Some of these results are doubtful; see the notes after them.", "structure": {"cell": {"a": 5.901, "b": 11.943, "c": 5.905}, "sites": [["Na", "8e", 0.0283, 0.1568, 0.4578], ["U", "4a", 0, 0, 0], ["O", "8e", 0.0716, 0.1556, 0.0337], ["O", "8e", 0.1847, 0.5303, 0.8119]], "relaxed_in": "r²SCAN", "starting_structure": "a measured one from the Crystallography Open Database"}, "values": {"refractive_index_at_long_wavelengths": 1.86, "electronic_permittivity": 3.46, "refractive_index_at_589_nm": 1.9, "refractive_index_at_589_nm_by_polarisation": {"along a": 1.91, "along b": 1.9, "along c": 1.91}, "birefringence_at_long_wavelengths": 0.01, "birefringence_at_589_nm": 0.011, "abbe_number": 26, "onset_of_direct_absorption_at_1_per_μm_eV": 4.44, "onset_above_band_gap_eV": 0.47, "onset_of_direct_absorption_at_10_per_μm_eV": 4.66, "direct_absorption_at_589_nm_per_μm": 0, "efficiency_of_an_ideal_solar_cell_0.5_μm_thick_by_direct_absorption_percent": 0.0}, "ground_state": {"method": "r²SCAN", "program": "dft", "energy_above_hull_meV_per_atom": 37, "magnetic_order": "none"}, "notes_on_the_results": {"notes": ["Every transition is moved up by 1.74 eV, which makes the least direct gap 4.03 eV, as in HSE06. The band gap in HSE06 is 3.98 eV, and without phonons nothing is absorbed between the two.", "The transition across r²SCAN's least direct gap, at a point near k = (0, 0, 0.16), is forbidden or nearly so: its Kane energy 2|p|²/m is under 0.01 eV. No transition at that point up to 3.0 eV higher has a mean Kane energy of 1 eV.", "Direct absorption that is under 1 per μm, but can still matter in a thick piece, begins at the least direct gap of 4.03 eV.", "Some polarisation reaches 1 per μm at 4.40 eV, and at 4.82 eV all of them do, a spread of 0.42 eV. By axis, it is first reached at 4.42 eV along a, 4.82 eV along b and 4.40 eV along c.", "Up to 11 eV, the mean ε₂, smoothed by 0.1 eV, has 5 peaks, of which the lowest in energy and the most prominent are 2.7 at 4.9 eV, 3.2 at 7.7 eV, 3.6 at 9.2 eV and 3.6 at 10.4 eV.", "With an empty 5f shell, the real absorption can begin far under HSE06's gap. UO₃'s begins about 1 eV under it (Wei et al., Chem. Sci. 16, 6744, 2025), and uranyl salts absorb from 2.5 eV (Skrodzki et al., Sci. Rep. 8, 11629, 2018), though our HSE06 gives UO₂F₂ a gap of 5.0 eV. If p, d or f levels of uranium form a band edge, spin–orbit coupling mixes them, which can brighten a weak or forbidden transition, though not one that parity forbids, and can shrink the spread between polarisations. r²SCAN misplaces the f levels of uranium, so the transitions from or to them are unreliable.", "Spin–orbit coupling, which is left out, narrows the least direct gap by 0.66 eV, and may move the onsets by as much.", "The remaining notes are on the crystal's structure and ground state.", "The crystal lies 37 meV per atom above another structure of this formula, one from the Materials Project in space group Pbam."]}, "run_times": {"this_property": ["HSE06 single point with band energies (28 atoms, 24 k-points, bands at 6 k-points): 4.2 min on 16 vCPUs (AMD EPYC).", "r²SCAN single point with independent-particle optics (28 atoms, 48 k-points, 24-point k-mesh for the optics, 248 bands, k·p interpolation between the k-points): 3.0 min on 4 vCPUs (AMD EPYC).", "r²SCAN single point with independent-particle optics (28 atoms, 48 k-points, 1 k-point for the optics, 89 empty bands): 41 s on 4 vCPUs (AMD EPYC).", "Together these used 82 vCPU-minutes."]}}